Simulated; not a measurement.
{"formula": "CaFeSi2O6", "space_group": "C2/c", "property": "the elastic constants, and the bulk, shear and Young's moduli", "method": {"name": "small strains, starting from the crystal as relaxed in r²SCAN", "program": "our DFT code", "run_in": "r²SCAN", "as_run": ["Our DFT code strained the relaxed crystal, in r²SCAN."], "by_quantity": ["bulk modulus: r²SCAN, Hill's mean"], "in_general": "The cell is strained slightly along each independent direction, its atoms are relaxed, and the elastic constants are read from the stresses, in the ground state's own method and magnetic order. The moduli are Hill's means for a dense polycrystal at 0 K. They say how a perfect crystal gives at first, and nothing of when it yields or breaks. Our DFT code, VASP or ABINIT gives the forces and stresses, and our own scripts fit the constants to them. Outside our DFT code they also relax the atoms, and they correct VASP's stress for its cutoff."}, "notes": ["Our DFT code strained the relaxed crystal, in r²SCAN."], "structure": {"cell": {"a": 9.85, "b": 8.991, "c": 5.237, "beta": 104.45}, "sites": [["Ca", "4e", 0, 0.2001, 0.25], ["Fe", "4e", 0, 0.5898, 0.25], ["Si", "8f", 0.2115, 0.0932, 0.7671], ["O", "8f", 0.1203, 0.4085, 0.1541], ["O", "8f", 0.1357, 0.2475, 0.6763], ["O", "8f", 0.1495, 0.0202, 0.0081]], "relaxed_in": "r²SCAN", "starting_structure": "a measured one from the Crystallography Open Database"}, "values": {"bulk_modulus_in_GPa": 118, "shear_modulus_in_GPa": 55, "Young's_modulus_in_GPa": 144}, "notes_on_the_results": {"notes": ["Elastic constants in GPa (atoms relaxed under strains of about 1%, x along a and y in the plane of a and b, averaged over magnetic domains): C₁₁ = 217, C₁₂ = 90.8, C₁₃ = 69.3, C₂₂ = 176, C₂₃ = 66.2, C₃₃ = 260, C₄₄ = 65.2, C₅₅ = 45.6, C₆₆ = 39.1, C₁₅ = 16.6, C₂₅ = 14.3, C₃₅ = 26.5, C₄₆ = −6.1.", "A polycrystal, by Hill's mean: bulk modulus 118 GPa, shear modulus 55.3 GPa, Young's modulus 144 GPa, Poisson's ratio 0.30."]}, "run_times": {"this_calculation": ["Our DFT code, r²SCAN relaxation in a fixed cell for the elastic constants, 13 runs (40 atoms, 48 k-points, spin-polarised): from 69 s (3 steps) to 5.5 min (9 steps) on 16 vCPUs, summing to 43 min."]}}